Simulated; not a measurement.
{"title": "GaBr leaving (*Sb)₂(*SbH)GaBr, on bare GaSb(110) (after 1 HBr)", "sort": "desorption of a product", "process": "chemical etching, by neutral molecules or atoms in a vacuum, with no ions, light or solvent", "equation": "(*Sb)₂(*SbH)GaBr → the surface without it + GaBr(g)", "notation": "A star marks an atom that is bound to the rest of the solid, a dot a dangling bond, and (g) one molecule or atom in the gas.", "surface": "bare GaSb(110). The surface had already been through *Ga + *Sb + HBr(g) → *Ga–Br + *Sb–H. Each earlier step gave the lowest such product that a search found, whatever its barrier.", "series": [{"series": "A surface atom desorbs with its end groups (the earlier steps: 1 × HBr on one cation; what leaves with it: Br)", "what_changes": "the surface and its site", "here": "bare GaSb(110); Ga"}, {"series": "A surface atom desorbs with its end groups (the surface: bare GaSb(110); the earlier steps: 1 × HX on one Ga; what leaves with it: X; the atom: Ga)", "what_changes": "the halogen X", "here": "Br"}], "method": {"slab": "The slab was cut from the bulk crystal, with 5 atomic layers and a bare, relaxed back. The lowest 2 are held. For this record DFT relaxed all but the 24 held atoms of the slab's 62 (Ga₃₀Sb₃₀HBr), in a periodic cell of 12.95 by 12.21 Å at 90° (1.58 nm²) that is 25 Å high.", "dft": "Plane-wave PAW DFT, with a cutoff of 510 eV (around which the plane waves fade out), a 2×2 mesh of k-points shifted from Γ by 0.5 and 0.5 of a step, Gaussian smearing of 0.01 eV and a dipole correction. Each gas is one molecule in a box, at the same cutoff. Structures were converged on r²SCAN+rVV10's own forces, to 0.03 eV/Å unless a doubt says otherwise, by our optimiser, in which a learned potential only chooses the next point. Each energy is then a single point with a search for lower electronic states, magnetic ones included. The values in HSE06-D3(BJ), rev-vdW-DF2 and RPBE are such single points on r²SCAN+rVV10's structures, and not those methods' own minima or saddles. RPBE has no dispersion term, so can put a state that dispersion binds, as it does a large adsorbed molecule, far too high.", "search": "Paths were searched with the potential PET-MAD (PET-MAD-S 1.6, learned from r²SCAN without spin), with D3(BJ) added. From 1 choice of reacting atoms it relaxed 95 poses with the bonds half made, tried to climb from 3 of them to saddles, and drove the bonds from 10 other starts, and found 11 paths, repeats included. 4 of the lowest paths were then tried in DFT. The record gives the lowest, preferring those without side reactions. Each saddle has a negative curvature in DFT, and was followed down on both sides. A lower path, or another reaction altogether, may exist. Beside those counts, a second search from 21 new starts, with another learned potential, offered DFT two further paths. The lowest product was also sought by a second search, from new starts.", "zero_point_terms": "They are harmonic, from the vibrations of 13 atoms at and around the reacting bonds, with all the others held."}, "known_errors": ["This sort of step hasn't been checked against measurements. Where 17 saddles from the same search were set against experiments, mostly for small molecules on silicon and metals, r²SCAN+rVV10's energy from the gas was off by 0.38 eV on average (70% of their mean size), and too low in 16.", "In a random 44 steps with a whole barrier, a harder search from another seed moved that by a mean 0.04 eV (3%), and lowered no highest saddle by over 0.05 eV, but in two it found only a barrier 0.3 or 0.5 eV (5 or 48%) higher. Of eight with a partial or stray path, it lowered one by 1.05 eV (75% of those barriers' mean). Of 11 with no barrier, it gave a saddle in one. ", "Energies are electronic ones, extrapolated to no smearing, with no zero-point, thermal or entropy terms and no spin–orbit coupling. They hold for this slab and coverage, and the slab's size wasn't varied for this case.", "A surface that earlier steps prepared may not be in its lowest form. "], "reacting_bonds": {"mechanism_searched": "The reacting Ga atom and its Br are drawn away from every atom that holds them. They may rest on others before they desorb.", "site_and_mechanism": "directly", "bonds_to_break": ["Ga49–Sb43", "Ga49–Sb55", "Ga49–Sb59"]}, "outcome": "One saddle was found on the path. The step's largest rise is from the surface before the step to the products apart. The group first moves to another site (Ga49–Ga53 and Ga49–Sb60 formed), so the saddles are those of that move, and not of its leaving.", "values": [{"quantity": "barrier, for a move to another site", "definition": "The energy of the saddle less that of the surface before the step.", "eV": {"r²SCAN+rVV10": 1.94, "HSE06-D3(BJ)": 2.1, "rev-vdW-DF2": 1.43, "RPBE": 1.44}, "agreement": "The slab's 3 methods with dispersion span 0.67 eV, or 35% of r²SCAN+rVV10's value.", "zero_point_term_to_add_eV": {"r²SCAN+rVV10": -0.04}}, {"quantity": "reverse barrier, for a move to another site", "definition": "The energy of the saddle less that of the path's end.", "eV": {"r²SCAN+rVV10": 0.86, "HSE06-D3(BJ)": 0.87, "rev-vdW-DF2": 0.73, "RPBE": 0.93}, "agreement": "The slab's 3 methods with dispersion span 0.14 eV, or 16% of r²SCAN+rVV10's value.", "zero_point_term_to_add_eV": {"r²SCAN+rVV10": -0.01}}, {"quantity": "largest rise", "definition": "Each method's own largest rise from one state to a later one, between the reactants and the products, among the states that it calculated. In r²SCAN+rVV10 it's from the surface before the step to the products apart.", "eV": {"r²SCAN+rVV10": 2.22, "HSE06-D3(BJ)": 2.46, "rev-vdW-DF2": 1.57, "RPBE": 1.44}, "agreement": "The slab's 3 methods with dispersion span 0.89 eV, or 40% of r²SCAN+rVV10's value.", "zero_point_term_to_add_eV": {"r²SCAN+rVV10": -0.05}}, {"quantity": "reaction energy", "definition": "The energy of the products apart less that of the surface before the step. It's negative where the step releases energy. The surface after is the lowest of 2 relaxed forms.", "eV": {"r²SCAN+rVV10": 2.22, "HSE06-D3(BJ)": 2.46, "rev-vdW-DF2": 1.57, "RPBE": 0.97}, "agreement": "The slab's 3 methods with dispersion agree on the sign, and span 0.89 eV, or 40% of r²SCAN+rVV10's value. RPBE, without dispersion, has the same sign as r²SCAN+rVV10.", "zero_point_term_to_add_eV": {"r²SCAN+rVV10": -0.05}}, {"quantity": "reaction energy before anything leaves, for a move to another site", "definition": "The energy of the path's end less that of the surface before the step.", "eV": {"r²SCAN+rVV10": 1.09, "HSE06-D3(BJ)": 1.23, "rev-vdW-DF2": 0.7, "RPBE": 0.52}, "agreement": "The slab's 3 methods with dispersion agree on the sign, and span 0.53 eV, or 49% of r²SCAN+rVV10's value. RPBE, without dispersion, has the same sign as r²SCAN+rVV10.", "zero_point_term_to_add_eV": {"r²SCAN+rVV10": -0.03}}, {"quantity": "desorption energy of what leaves", "definition": "The energy of the products apart less that of the path's end. It includes the surface's relaxation afterwards, and no barrier to it was searched for.", "eV": {"r²SCAN+rVV10": 1.14, "HSE06-D3(BJ)": 1.23, "rev-vdW-DF2": 0.87, "RPBE": 0.45}, "agreement": "The slab's 3 methods with dispersion agree on the sign, and span 0.36 eV, or 32% of r²SCAN+rVV10's value. RPBE, without dispersion, has the same sign as r²SCAN+rVV10.", "zero_point_term_to_add_eV": {"r²SCAN+rVV10": -0.02}}], "notes": ["A separate search over sites and conformers found no product of this equation alone that lies more than 0.05 eV below this path's."], "states": {"about": "All of these are r²SCAN+rVV10's, unless a key names another method. An atom's number is its place in the cell, and a bonded neighbour is any atom within about 1.3 times the sum of the covalent radii, which at a saddle can be a mere contact. Energies count from the surface before the step, with any arriving gas far away. An imaginary wavenumber is from DFT's curvature along a direction that the optimiser's model gave, so its size is a lower limit. Stiff vibrations are the harmonic ones above 1300 cm⁻¹, of the atoms around the reacting bonds alone. Atoms' moments are Hirshfeld's. A slab's gap and edges are those of the whole thin slab at its k-points, surface states and underside included, so they aren't the material's own. Those points omit Γ, so they can overstate even the slab's gap, and serve only to compare states. Where a molecule has no bound empty level, its LUMO is a state of its box. The dipole is the whole cell's, and is positive where its positive end is on top.", "in_order": [{"state": "the surface before the step", "is": "a minimum", "energy_eV": 0.0, "lengths_Å": {"Ga49–Sb43": 2.64, "Ga49–Sb55": 2.72, "Ga49–Sb59": 2.63}, "stiff_vibrations_per_cm": [1939], "bonded_neighbours_Å": {"Sb43": "Ga28 2.63, Ga49 2.64, Ga37 2.65, Ga39 2.65", "Ga49": "Br61 2.35, Sb59 2.63, Sb43 2.64, Sb55 2.72", "Sb55": "H62 1.70, Ga51 2.64, Ga40 2.66, Ga49 2.72", "Sb59": "Ga53 2.61, Ga49 2.63, Ga38 2.65"}, "bader_charges_e": {"Sb43": -0.36, "Ga49": 0.64, "Sb55": 0.03, "Sb59": -0.25}, "gap_eV": {"r²SCAN+rVV10": 1.33, "HSE06-D3(BJ)": 1.68}, "band_edges_from_the_vacuum_eV": {"r²SCAN+rVV10": {"highest_filled": -5.32, "lowest_empty": -3.99}, "HSE06-D3(BJ)": {"highest_filled": -5.46, "lowest_empty": -3.78}}, "dipole_e_Å": -0.19}, {"state": "the path's start", "is": "a minimum", "energy_eV": 0.0, "lengths_Å": {"Ga49–Sb43": 2.64, "Ga49–Sb55": 2.72, "Ga49–Sb59": 2.63}}, {"state": "the saddle", "is": "a saddle", "energy_eV": 1.94, "lengths_Å": {"Ga49–Sb43": 3.34, "Ga49–Sb55": 5.09, "Ga49–Sb59": 2.92}, "imaginary_wavenumber_per_cm": 83, "stiff_vibrations_per_cm": [1861], "bonded_neighbours_Å": {"Sb43": "Ga28 2.64, Ga37 2.66, Ga39 2.72", "Ga49": "Br61 2.37, Sb60 2.89, Sb59 2.92", "Sb55": "H62 1.73, Ga51 2.61, Ga40 2.66", "Sb59": "Ga53 2.61, Ga38 2.72, Ga49 2.92"}, "bader_charges_e": {"Sb43": -0.31, "Ga49": 0.52, "Sb55": 0.16, "Sb59": -0.06}, "moments_muB": {"cell": 0.0, "Sb59": -0.12}, "gap_eV": {"r²SCAN+rVV10": 0.31, "HSE06-D3(BJ)": 0.52}, "dipole_e_Å": -0.14, "other_bonds_since_the_reactants": "Ga49–Sb60 formed"}, {"state": "the path's end", "is": "a minimum", "energy_eV": 1.09, "lengths_Å": {"Ga49–Sb43": 4.97, "Ga49–Sb55": 7.27, "Ga49–Sb59": 4.04}, "stiff_vibrations_per_cm": [1882], "bonded_neighbours_Å": {"Sb43": "Ga28 2.64, Ga37 2.66, Ga39 2.78, Sb59 2.99", "Ga49": "Br61 2.32, Ga53 2.55, Sb60 2.93", "Sb55": "H62 1.72, Ga51 2.61, Ga40 2.66", "Sb59": "Ga53 2.71, Ga38 2.73, Sb43 2.99"}, "bader_charges_e": {"Sb43": -0.28, "Ga49": 0.56, "Sb55": 0.12, "Sb59": -0.07}, "gap_eV": {"r²SCAN+rVV10": 1.12, "HSE06-D3(BJ)": 1.43}, "dipole_e_Å": -0.25, "other_bonds_since_the_reactants": "Sb43–Sb59, Ga49–Ga53 and Ga49–Sb60 formed"}, {"state": "the surface after the step", "is": "a minimum", "stiff_vibrations_per_cm": [1879], "bonded_neighbours_Å": {"Sb43": "Ga28 2.64, Ga37 2.66, Ga39 2.79, Sb59 3.00", "Sb55": "H62 1.72, Ga51 2.61, Ga40 2.67", "Sb59": "Ga53 2.64, Ga38 2.74, Sb43 3.00"}, "bader_charges_e": {"Sb43": -0.28, "Sb55": 0.11, "Sb59": -0.08}, "gap_eV": {"r²SCAN+rVV10": 1.06, "HSE06-D3(BJ)": 1.37}, "band_edges_from_the_vacuum_eV": {"r²SCAN+rVV10": {"highest_filled": -5.08, "lowest_empty": -4.02}, "HSE06-D3(BJ)": {"highest_filled": -5.2, "lowest_empty": -3.83}}, "dipole_e_Å": 0.04, "other_bonds_since_the_reactants": "Sb43–Sb59 formed"}, {"state": "the leaving gas", "is": "a molecule of GaBr", "bonded_neighbours_Å": {"Ga49": "Br61 2.36"}, "bader_charges_e": {"Ga49": 0.59}, "homo_lumo_gap_eV": {"r²SCAN+rVV10": 4.38, "HSE06-D3(BJ)": 4.86}}]}, "structures": {"about": "Positions in Å of the reacting groups and the atoms that hold them, with the vacuum along +z. The minima and saddles are r²SCAN+rVV10's. The slab is periodic in its plane, so two bonded atoms may be printed a cell apart.", "the path's start": "Ga28 4.30 3.02 10.60; Ga37 2.18 -0.06 12.83; Ga38 2.15 6.00 12.84; Ga39 6.43 -0.05 12.85; Ga40 6.46 6.12 12.69; Sb43 4.30 1.52 12.76; Ga49 4.08 3.07 14.89; Ga51 8.83 3.39 14.42; Ga53 0.03 3.49 14.46; Sb55 6.43 4.45 14.76; Sb59 2.15 4.82 15.22; Sb60 2.14 -1.33 15.19; Br61 4.30 1.72 16.80; H62 6.61 5.52 16.07", "the saddle": "Ga28 4.31 2.99 10.63; Ga37 2.21 0.04 12.66; Ga38 2.29 5.85 12.81; Ga39 6.35 0.08 12.89; Ga40 6.55 5.98 12.82; Sb43 4.21 1.77 12.97; Ga49 2.51 1.34 15.81; Ga51 8.73 3.51 14.43; Ga53 -0.02 3.45 14.40; Sb55 6.41 4.52 15.04; Sb59 2.45 4.12 14.90; Sb60 2.19 -1.40 14.96; Br61 4.43 1.25 17.19; H62 7.16 5.82 15.89", "the path's end": "Ga28 4.31 3.05 10.57; Ga37 2.10 -0.02 12.61; Ga38 2.32 5.77 12.89; Ga39 6.35 0.17 12.93; Ga40 6.58 6.04 12.87; Sb43 4.07 1.74 12.84; Ga49 0.49 0.85 16.18; Ga51 9.01 3.51 14.47; Ga53 0.27 2.89 14.66; Sb55 6.66 4.51 15.05; Sb59 2.83 3.77 14.67; Sb60 2.07 -1.30 14.98; Br61 0.41 0.34 18.44; H62 7.33 5.83 15.93"}, "run_times": ["search for the lowest product with the learned potential PET-MAD and D3(BJ), 2 runs (62 atoms): 82 to 105 s each on 16 vCPUs (AMD EPYC, Intel Xeon).", "r²SCAN+rVV10 relaxation, with the learned potential PET-MAD choosing the steps, 7 runs (60 to 62 atoms): 68 to 665 s each on 16 vCPUs (AMD EPYC, Intel Xeon).", "r²SCAN+rVV10 single point, with a search for lower electronic states, 11 runs (60 to 62 atoms): 93 to 509 s each on 16 vCPUs (AMD EPYC, AMD EPYC 9755, Intel Xeon).", "r²SCAN+rVV10 relaxation of a molecule in the DFT code, with the learned potential PET-MAD choosing the steps, 2 runs (2 atoms): 11 to 28 s each on 8 vCPUs (AMD EPYC, Intel Xeon).", "r²SCAN+rVV10 single point of a molecule in the DFT code, with a search for lower electronic states, 2 runs (2 atoms): 13 to 33 s each on 8 vCPUs (AMD EPYC, Intel Xeon).", "relaxations with the learned potential PET-MAD and D3(BJ) (62 atoms): 63 s on 8 vCPUs (Intel Xeon).", "search for the step's paths with the learned potential PET-MAD and D3(BJ) (62 atoms): 507 s on 16 vCPUs (AMD EPYC).", "starts for a second search with the learned potential PET-MAD and D3(BJ) (62 atoms): 82 s on 8 vCPUs (Intel Xeon).", "searches for saddles and their ends with a learned potential, and not DFT (62 atoms): 22 s on one shared H100.", "single points on a second search's paths with the learned potential PET-MAD and D3(BJ) (62 atoms): 41 s on 4 vCPUs (AMD EPYC).", "r²SCAN+rVV10 search for saddles and their ends in the DFT code, with the learned potential PET-MAD choosing the steps (62 atoms): 5,845 s on 16 vCPUs (Intel Xeon).", "first guesses at the step's saddles with the learned potential PET-MAD and D3(BJ) (62 atoms): 108 s on 16 vCPUs (AMD EPYC).", "relaxations with a learned potential, and not DFT (60 atoms): 7 s on one shared H100.", "checks of the proposed structures with the learned potential PET-MAD and D3(BJ) (62 atoms): 19 s on 8 vCPUs (Intel Xeon).", "rev-vdW-DF2 single point of a molecule in the DFT code, with a search for lower electronic states (2 atoms): 13 s on 8 vCPUs (AMD EPYC).", "RPBE single point of a molecule in the DFT code, with a search for lower electronic states (2 atoms): 5 s on 8 vCPUs (AMD EPYC).", "HSE06-D3(BJ) single point of a molecule in the DFT code, with a search for lower electronic states (2 atoms): 10 s on 8 vCPUs (AMD EPYC).", "rev-vdW-DF2 single point, with a search for lower electronic states (62 atoms): 94 s on 16 vCPUs (AMD EPYC).", "RPBE single point, with a search for lower electronic states (62 atoms): 100 s on 16 vCPUs (AMD EPYC).", "HSE06-D3(BJ) single point, with a search for lower electronic states (62 atoms): 26 s on one H100.", "rev-vdW-DF2 single points on 3 structures in the DFT code, with a search for lower electronic states (62 atoms): 586 s on 16 vCPUs (Intel Xeon).", "RPBE single points on 3 structures in the DFT code, with a search for lower electronic states (62 atoms): 390 s on 16 vCPUs (AMD EPYC).", "HSE06-D3(BJ) single points on 3 structures in the DFT code, with a search for lower electronic states (62 atoms): 83 s on one H100.", "r²SCAN+rVV10 force constants by finite differences in the DFT code, 4 runs (60 to 62 atoms): 977 to 7,978 s each on 16 vCPUs (AMD EPYC).", "r²SCAN+rVV10 force constants by finite differences in the DFT code (2 atoms): 27 s on 8 vCPUs (AMD EPYC)."]}